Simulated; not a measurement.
{"formula": "ZnSn(SO4)2", "space_group": "R-3", "property": "infrared spectrum", "method": {"name": "r²SCAN, from the harmonic vibrations at Γ and the Born charges", "program": "dft", "known_error": "In our tests of r²SCAN on 200 measured infrared and Raman lines of 41 crystals, half of the frequencies were within 1.6% and nine in ten within 7%, soft ones worst, but no intensity was compared with a measurement."}, "notes": ["By symmetry, the optical modes are 5Ag + 5Eg, seen in Raman spectra alone; and 6Au + 6Eu, seen in infrared spectra alone.", "Only a few kinds of bond are examined in naming a mode's motion, so it may also stretch others.", "An imaginary frequency means that in r²SCAN the crystal would distort along that vibration.", "The lines are at their harmonic, transverse frequencies, and a negative one is imaginary. Stability away from Γ wasn't calculated. Intensities are areas, averaged over directions and for a mole of the formula as it's written. A relative one has the largest as 100, and is null where symmetry forbids the line. Brackets give the direction of the field that is absorbed. Only the main shares of the kinetic energy are given.", "The values leave out spin–orbit coupling.", "The remaining notes are on the crystal's structure and ground state.", "The gap in r²SCAN is typically 20 to 30% too narrow, by our tests."], "values": {"infrared_active_lines": 12, "strongest_line_cm-1": null, "as_calculated_for_the_unstable_structure": {"strongest_line_cm-1": 1097, "its_intensity_km_per_mol": 3716, "total_intensity_km_per_mol": 7763, "highest_polar_longitudinal_frequency_cm-1": 1185, "lines": [{"frequency_cm-1": -100, "symmetry": "Eu (⊥ c)", "relative_intensity": 16, "raman_active": false, "kinetic_energy": "Sn 51%, O 39%"}, {"frequency_cm-1": 65, "symmetry": "Au (∥ c)", "relative_intensity": 6, "raman_active": false, "kinetic_energy": "Sn 62%, O 26%"}, {"frequency_cm-1": 102, "symmetry": "Eu (⊥ c)", "relative_intensity": 3, "raman_active": false, "kinetic_energy": "O 75%, Sn 16%", "motion": "turns SO₄ groups"}, {"frequency_cm-1": 134, "symmetry": "Eg", "relative_intensity": null, "raman_active": true, "kinetic_energy": "O 76%, S 24%", "motion": "shifts SO₄ groups"}, {"frequency_cm-1": 175, "symmetry": "Eu (⊥ c)", "relative_intensity": 15, "raman_active": false, "kinetic_energy": "Zn 70%, O 24%"}, {"frequency_cm-1": 180, "symmetry": "Au (∥ c)", "relative_intensity": 3, "raman_active": false, "kinetic_energy": "Zn 59%, O 36%"}, {"frequency_cm-1": 188, "symmetry": "Eg", "relative_intensity": null, "raman_active": true, "kinetic_energy": "O 92%", "motion": "turns SO₄ groups"}, {"frequency_cm-1": 201, "symmetry": "Ag", "relative_intensity": null, "raman_active": true, "kinetic_energy": "O 66%, S 34%", "motion": "shifts SO₄ groups"}, {"frequency_cm-1": 276, "symmetry": "Au (∥ c)", "relative_intensity": 4, "raman_active": false, "kinetic_energy": "O 73%, Zn 24%", "motion": "turns SO₄ groups"}, {"frequency_cm-1": 295, "symmetry": "Ag", "relative_intensity": null, "raman_active": true, "kinetic_energy": "O 94%", "motion": "turns SO₄ groups"}, {"frequency_cm-1": 440, "symmetry": "Eu (⊥ c)", "relative_intensity": 0, "raman_active": false, "kinetic_energy": "O 99%", "motion": "bends SO₄ groups"}, {"frequency_cm-1": 460, "symmetry": "Eg", "relative_intensity": null, "raman_active": true, "kinetic_energy": "O 100%", "motion": "bends SO₄ groups"}, {"frequency_cm-1": 576, "symmetry": "Au (∥ c)", "relative_intensity": 8, "raman_active": false, "kinetic_energy": "O 74%, S 26%", "motion": "bends SO₄ groups"}, {"frequency_cm-1": 597, "symmetry": "Ag", "relative_intensity": null, "raman_active": true, "kinetic_energy": "O 84%, S 16%", "motion": "bends SO₄ groups"}, {"frequency_cm-1": 616, "symmetry": "Eu (⊥ c)", "relative_intensity": 17, "raman_active": false, "kinetic_energy": "O 72%, S 27%", "motion": "bends SO₄ groups"}, {"frequency_cm-1": 618, "symmetry": "Eg", "relative_intensity": null, "raman_active": true, "kinetic_energy": "O 76%, S 24%", "motion": "bends SO₄ groups"}, {"frequency_cm-1": 986, "symmetry": "Au (∥ c)", "relative_intensity": 0, "raman_active": false, "kinetic_energy": "O 99%", "motion": "stretches S–O symmetrically"}, {"frequency_cm-1": 991, "symmetry": "Ag", "relative_intensity": null, "raman_active": true, "kinetic_energy": "O 99%", "motion": "stretches S–O symmetrically"}, {"frequency_cm-1": 1053, "symmetry": "Au (∥ c)", "relative_intensity": 37, "raman_active": false, "kinetic_energy": "O 59%, S 41%", "motion": "stretches S–O antisymmetrically"}, {"frequency_cm-1": 1088, "symmetry": "Eg", "relative_intensity": null, "raman_active": true, "kinetic_energy": "O 56%, S 44%", "motion": "stretches S–O antisymmetrically"}, {"frequency_cm-1": 1097, "symmetry": "Eu (⊥ c)", "relative_intensity": 100, "raman_active": false, "kinetic_energy": "O 58%, S 42%", "motion": "stretches S–O antisymmetrically"}, {"frequency_cm-1": 1134, "symmetry": "Ag", "relative_intensity": null, "raman_active": true, "kinetic_energy": "O 56%, S 44%", "motion": "stretches S–O antisymmetrically"}]}}, "structure": {"cell": {"a": 4.791, "c": 21.329}, "sites": [["Zn", "3a", 0, 0, 0], ["Sn", "3b", 0, 0, 0.5], ["S", "6c", 0, 0, 0.2534], ["O", "6c", 0, 0, 0.1835], ["O", "18f", 0.0079, 0.298, 0.7255]], "relaxed_in": "r²SCAN", "starting_structure": "a calculated one from the Alexandria database"}, "ground_state": {"method": "r²SCAN", "program": "dft", "energy_above_hull_meV_per_atom": 65, "magnetic_order": "none"}, "notes_on_the_results": {"notes": ["No line or strength counts as a value, since the structure is unstable.", "The Born charges, as means over directions and each element's atoms, are 2.77 for Zn, 3.73 for Sn, 3.56 for S and −1.70 for O. A line's dipole needn't follow from the mean Born charges, since their principal values run from −2.53 to −0.89 for O."]}, "run_times": {"this_property": ["r²SCAN DFPT Γ-point phonons, permittivity and Born charges with their ground state (12 atoms, 81 k-points, further k-points of its own for the field's response): 28 s on 16 vCPUs (Intel Xeon)."]}}